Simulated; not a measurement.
{"formula": "Zn2GeO4", "space_group": "P4_122", "property": "relaxed structure and formation energy", "method": {"name": "r²SCAN", "program": "dft", "known_error": "On oxides and halides in our tests, it missed measured formation enthalpies by 0.07 eV per atom and volumes by 1% on average. Its competing phases and elements may have used one too. Put on one zero, their energies agreed within 0.13 meV per atom in nine of ten, but about one magnetic run in fifty ended in another state."}, "notes": ["A learned potential took the relaxation's first steps, and DFT finished it. No distortion of lower symmetry was looked for, except any that an order of spins or orbitals brings, so the crystal may be unstable against one.", "The hull is built from a list of measured and predicted phases of these elements, in the same method. Most of those were relaxed by a learned potential and then loosely by DFT, which in a few left the potential's cell as it was.", "A label such as Zn1 counts that element's sites, in the structure's order.", "The formation energy is relative to hcp Zn, diamond Ge and O₂ molecules.", "The gap of an oxide of Zn, Cd, In or tetravalent Sn in r²SCAN is often half the real one."], "structure": {"cell": {"a": 5.935, "c": 8.256}, "sites": [["Zn", "4a", 0, 0.2427, 0], ["Zn", "4c", 0.2513, 0.2513, 0.375], ["Ge", "4b", 0.5, 0.2476, 0], ["O", "8d", 0.0326, 0.271, 0.7466], ["O", "8d", 0.2707, 0.4816, 0.9805]], "relaxed_in": "r²SCAN", "before_relaxation": {"source": "a calculated one from the Open Quantum Materials Database", "space_group": "P4_122", "cell": {"a": 5.954, "c": 8.336}, "sites": [["Zn", "4a", 0, 0.2431, 0], ["Zn", "4c", 0.2516, 0.2516, 0.375], ["Ge", "4b", 0.5, 0.2468, 0], ["O", "8d", 0.0312, 0.2704, 0.7469], ["O", "8d", 0.27, 0.4817, 0.9807]]}}, "values": {"formation_energy_eV_per_atom": -1.753, "energy_above_hull_meV_per_atom": 0, "cohesive_energy_eV_per_atom": 4.35, "band_gap_eV": 2.43, "gap_is_direct": true, "least_direct_gap_eV": 2.43, "density_g_per_cm3": 6.11, "volume_Å3_per_atom": 10.39, "magnetic_order": "none", "dimensions_of_bonding": 3, "is_polar": false, "nearest_neighbours_Å": {"Ge–O": 1.86, "Zn–O": 1.96}, "neighbours": {"Zn1": "6 O (2 at 2.04, 2 at 2.11 and 2 at 2.15 Å) [ZnO₆ octahedron, angles 79 to 104°]", "Zn2": "4 O (2 at 1.96 and 2 at 1.99 Å) [ZnO₄ tetrahedron, angles 106 to 112°]", "Ge": "6 O (2 at 1.86, 2 at 1.91 and 2 at 1.95 Å) [GeO₆ octahedron, angles 80 to 94°]", "O1": "1 Ge at 1.86 Å and 3 Zn (1 at 1.96, 1 at 2.04 and 1 at 2.11 Å)", "O2": "2 Ge at 1.91 and 1.95 Å and 2 Zn at 1.99 and 2.15 Å"}, "shortest_distances_of_other_pairs_Å": {"Zn–Zn": 2.9, "Ge–Ge": 2.96, "Zn–Ge": 2.96}, "lowest_mixture_of_other_formulas": [{"formula": "Zn2Ge3O8", "space_group": "P4_332", "share_of_atoms": 0.619, "formation_energy_eV_per_atom": -1.778, "structure_is_from": "the Materials Project"}, {"formula": "ZnO", "space_group": "P6_3mc", "share_of_atoms": 0.381, "formation_energy_eV_per_atom": -1.636, "structure_is_from": "the Materials Project"}], "energy_above_that_mixture_meV_per_atom": -29}, "measured": ["Measured on Zn2GeO4 (willemite, R-3): band gap 4.6 eV.", "Measured on Zn2GeO4 (R-3): band gap 4.68 eV.", "Measured on Zn2GeO4 (hexagonal, R-3): density 4.82 g/cm³.", "Measured on Zn2GeO4 (R-3): density 4.823 g/cm³.", "Measured on Zn2GeO4 (R-3): volume 13.41 Å³/atom (diffraction)."], "notes_on_the_results": {"notes": ["Through its 6 O, Zn1 shares edges with 2 Zn and 4 Ge, and corners with 6 Zn (Zn–O–Zn 115 to 119°). Through its 4 O, Zn2 shares corners with 6 Zn (Zn–O–Zn 115 to 119°) and 6 Ge. Through its 6 O, Ge shares edges with 4 Zn and 2 Ge, and corners with 6 Zn.", "Another structure of this formula, a measured one (COD 9014631) in space group R-3, lies 8 meV per atom above the crystal.", "The relaxed crystal is itself among the listed phases, one from Alexandria.", "No moments survive from a start with parallel spins.", "The band gap is direct, at Γ. The valence bands are as high at Z, to within 0.01 eV."]}, "run_times": {"relaxation_and_ground_state": ["The learned potential PET-MAD, first guess at the structure, which DFT may not use (28 atoms): 15 s on 4 vCPUs (AMD EPYC).", "r²SCAN single point, 2 runs (28 atoms): 32 s (36 k-points, spin-polarised) and 39 s (150 k-points) on 4 vCPUs (AMD EPYC).", "r²SCAN relaxation (28 atoms, 36 k-points, 5 steps): 11 s on 16 vCPUs (AMD EPYC).", "r²SCAN single point with band energies (28 atoms, 36 k-points, bands at 65 k-points): 23 s on 16 vCPUs (AMD EPYC).", "r²SCAN single point with band energies (28 atoms, 36 k-points, bands at 20 k-points): 34 s on 4 vCPUs (AMD EPYC).", "Together these used 17 vCPU-minutes."]}}